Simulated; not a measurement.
{"formula": "Ta6FeIn", "space_group": "Pm-3", "property": "altermagnetism and spin splitting", "method": {"name": "r²SCAN", "program": "dft", "known_error": "Its classing of a given order agreed with a second analysis for all 137 antiferromagnets in our tests, so it is as sure as the calculated order and structure."}, "notes": ["In the calculated order, spins are opposed in all of the Fe–Fe pairs at 5.20 Å and in none at 7.35 Å. The real crystal's pattern can be another.", "The values leave out spin–orbit coupling.", "The remaining notes are on the crystal's structure and ground state.", "r²SCAN puts the magnetic metals Cr, Fe and Co too low in energy beside many of their compounds, so one that has been made can seem unstable, most of all where that element is among its competing phases.", "r²SCAN can give a metal moments that are too large, or that the real one lacks, and can choose the wrong order."], "structure": {"cell": {"a": 5.199}, "sites": [["Ta", "6f", 0.2434, 0, 0.5], ["Fe", "1a", 0, 0, 0], ["In", "1b", 0.5, 0.5, 0.5]], "relaxed_in": "r²SCAN", "starting_structure": "a guess, made by putting other elements into a structure that a learned potential had relaxed, and scaling its cell"}, "values": {"is_altermagnet": false, "largest_spin_moment_within_a_sphere_μB": 2.53}, "ground_state": {"method": "r²SCAN", "program": "dft", "energy_above_hull_meV_per_atom": 96, "magnetic_order": "antiferromagnetic"}, "notes_on_the_results": {"notes": ["It isn't an altermagnet, since a translation takes one spin's atoms to the other's, which makes the two spins' bands the same at every k-point. None of the orders that were searched is one."]}}